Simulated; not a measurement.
{"formula": "La3Rh4Ga4", "space_group": "C2/m", "property": "plasma frequency and Fermi velocity", "method": {"name": "r²SCAN", "program": "The DFT code and BoltzTraP2 26.3.1", "known_error": "In our tests on 28 metals, its plasma frequencies missed the measured ones by 13% in the median and were mostly too high, most of all in the magnets Fe and FeSn, at 1.7 and 2.6 times the measured."}, "notes": ["BoltzTraP2 interpolated the bands from 3826 irreducible k-points. The sums over the Fermi surface are at 300 K, without spin–orbit coupling. The plasma frequency is Drude's, unscreened. All electrons are taken to have one mean free path λ, which isn't calculated. Correlations that make electrons heavier are left out."], "structure": {"cell": {"a": 25.118, "b": 4.226, "c": 4.357, "beta": 95.04}, "sites": [["La", "2a", 0, 0, 0], ["La", "4i", 0.1452, 0, 0.6852], ["Rh", "4i", 0.3017, 0, 0.767], ["Rh", "4i", 0.4493, 0, 0.3675], ["Ga", "4i", 0.2505, 0, 0.2417], ["Ga", "4i", 0.401, 0, 0.8441]], "relaxed_in": "r²SCAN", "starting_structure": "a calculated one from the Alexandria database"}, "values": {"plasma_frequency_eV": 3.5, "rms_fermi_velocity_1e5_m_per_s": 3.77, "resistivity_times_mean_free_path_1e-16_ohm_m2": 15.7, "lowest_plasma_frequency_eV": 2.44, "highest_plasma_frequency_eV": 3.98, "resistivity_times_mean_free_path_along_best_axis_1e-16_ohm_m2": 12.4, "resistivity_times_mean_free_path_along_worst_axis_1e-16_ohm_m2": 32.5}, "ground_state": {"method": "r²SCAN", "program": "dft", "energy_above_hull_meV_per_atom": 87, "magnetic_order": "none"}, "notes_on_the_results": {"notes": ["The plasma frequency is 3.98 eV along b, 3.88 along c and 2.44 normal to the bc plane, with a root mean square of 3.50. On their own k-mesh, these sums have 0.69 states per eV and atom at the Fermi level.", "The resistivity times λ is 12.4 × 10⁻¹⁶ Ω m² along b, 12.5 along c and 32.5 normal to the bc plane, with a harmonic mean of 15.7.", "The remaining notes are on the crystal's structure and ground state.", "The crystal's relaxation began in space group P-1 with 11 atoms in the primitive cell, and ended within 0.03 Å of the higher symmetry of space group C2/m."]}, "run_times": {"this_property": ["r²SCAN single point with band energies, 10 runs (11 atoms, 224 k-points): from 13 s (bands at 169 k-points) to 96 s (bands at 1,275 k-points) on 16 vCPUs, summing to 7.1 min.", "BoltzTraP2, band interpolation and Boltzmann transport, 3 runs (11 atoms, 10 bands): from 4 s (484 irreducible k-points) to 10 s (1,327 irreducible k-points) on 4 vCPUs (AMD EPYC), summing to 19 s.", "BoltzTraP2, band interpolation and Boltzmann transport (11 atoms, 10 bands, 3,826 irreducible k-points): 26 s on 32 vCPUs (AMD EPYC).", "Together these used 2.1 vCPU-hours."]}}